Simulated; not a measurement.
{"formula": "Ca3Ga2Sn4", "space_group": "C2/m", "property": "optical response and colour of a metal", "method": {"name": "r²SCAN", "program": "dft", "known_error": "In our tests on 21 metals, its reflectance near 633 nm missed the measured one by 4 percentage points in the median, but by 19 to 28 in copper, TiN and AuAl₂, and in an earlier test by 38 in VN."}, "notes": ["The spectrum is that of independent particles, without local fields or spin–orbit coupling. The free electrons' damping isn't calculated, but taken as 0.1 eV. The transitions between bands are smeared by 0.1 eV, and their lifetimes, which would smooth peaks and dips, are left out.", "A reflectance is a flat surface's at normal incidence, and the colour is that of its mirror reflection in daylight. They and ε are means over polarisations. The film is free-standing and has that mean ε, and the sunlight is AM1.5G. The sphere is far smaller than the wavelength, and a value for a range is a mean over photon energy.", "The lowest plasmon is taken as the first energy at which ε₁ rises through zero with an ε₂ under 2, or under 5 if that zero is sharp. The strongest peak of energy loss can lie far higher. Over 8 eV ε₁ often grazes zero, so the plasmon can be many eV wide, and another zero could have counted. Its energy hasn't been tested against measurement."], "values": {"unscreened_plasma_energy_of_free_electrons_eV": 3.18, "least_unscreened_plasma_energy_over_polarisations_eV": 2.33, "polarisation_of_plasmon_and_onset": "in the direction in which the crystal conducts best", "lowest_plasmon_eV": 12.79, "interband_onset_eV": null, "reflectance_percent": {"450 nm": 54, "550 nm": 52, "633 nm": 48, "650 nm": 48}, "permittivity_at_633_nm": {"ε1": 12, "ε2": 19}, "interband_ε2": {"0.5 eV": 35, "0.75 eV": 18, "1 eV": 17, "1.25 eV": 13, "1.5 eV": 15, "2 eV": 20, "3 eV": 17, "5 eV": 5.5}, "colour_CIELAB": {"L*": 77, "a*": -1, "b*": -2, "C*": 3}, "sunlight_absorbed_by_an_opaque_piece_percent": 50, "daylight_through_a_10_nm_film_percent": 20, "width_of_hyperbolic_range_eV": 0.0, "absorption_of_a_small_sphere_in_water_um2_per_um3": {"400 to 700 nm": 12, "700 to 1350 nm": 6.3}, "mean_interband_ε2_from_800_to_2500_nm": 18}, "structure": {"cell": {"a": 16.647, "b": 4.418, "c": 7.196, "beta": 110.79}, "sites": [["Ca", "2a", 0, 0, 0], ["Ca", "4i", 0.1397, 0, 0.6099], ["Ga", "4i", 0.3412, 0, 0.0408], ["Sn", "4i", 0.2057, 0, 0.2033], ["Sn", "4i", 0.4927, 0, 0.6862]], "relaxed_in": "r²SCAN", "starting_structure": "a calculated one from the Alexandria database"}, "ground_state": {"method": "r²SCAN", "program": "dft", "energy_above_hull_meV_per_atom": 97, "magnetic_order": "none"}, "notes_on_the_results": {"notes": ["The free electrons' plasma energy is 3.18 eV (4.0 along b, 3.0 at 30° from a and 2.3 at 51° from c). The plasmon is given for light polarised in the direction in which the crystal conducts best. That polarisation's ε₁ first rises through zero at 1.14 eV, but with an ε₂ of 11 that is too damped to count as a plasmon. The lowest zero that is sharp, or has little loss, is the plasmon at 12.79 eV.", "Up to 8 eV, the mean ε₂ of the transitions between bands has a local peak of 22 at 2.2 eV. For light polarised in the direction in which the crystal conducts best, the ε₂ of the transitions between bands is already over 1 at 0.3 eV, the lowest energy that is looked at, so no onset is given. A clear window, in which it stays under 1 just above the plasmon, is looked for only where the plasmon lies under 5 eV.", "At 633 nm, depending on the polarisation, the reflectance runs from 47 to 50%, a contrast of 2 points by the unrounded values.", "The absorption of a small sphere of it in water has no strong, clear peak between 0.5 and 5 eV, but rises to 95 μm² per μm³ by 5 eV. The sphere's plasmon needs ε₁ near −3.5 and a small ε₂.", "From 0.75 eV to 1.13 eV, ε₁ is negative for one polarisation and positive for another, and that is the widest of several such stretches. But to count as hyperbolic it has to be larger in size than ε₂ in both, and no such range is 0.05 eV wide. Within that stretch it comes nearest at 0.96 eV, where ε is −5.3 + 14i along b and 7.0 + 19i at 41° from c."]}, "run_times": {"this_property": ["r²SCAN single point with independent-particle optics (9 atoms, 240 k-points, 60-point k-mesh for the optics, 140 bands, k·p interpolation between the k-points): 2.8 min on 4 vCPUs (Intel Xeon)."]}}